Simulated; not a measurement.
{"defect": "a vacancy of O", "passivant": "F", "place": "0.0 Å into the amorphous HfO₂ from interface 1, amorphous In₂O₃ under amorphous HfO₂", "stack": "amorphous HfO₂ on amorphous In₂O₃", "series": ["the passivants of one O vacancy (at O113, a vacancy of O) in a stack of amorphous HfO₂ on amorphous In₂O₃, by the passivant", "F at the O vacancy of amorphous HfO₂ in a stack of amorphous HfO₂ on amorphous In₂O₃, by its depth at interface 1, amorphous In₂O₃ under amorphous HfO₂"], "model": "The clean cell has 250 atoms and is 11.0 × 11.0 Å in the plane. It repeats 14 Å of amorphous In₂O₃ and 12 Å of amorphous HfO₂, with no vacuum. The periodic stack has 14 Å of amorphous In₂O₃ and 12 Å of amorphous HfO₂, with two abrupt interfaces and no hydrogen. Both glasses were melted and quenched together, with walls to keep their cations from mixing, on the learned potential NEP89, and then annealed on the learned potential PET-MAD, while a restraint kept the layers from polarising along the normal. This one was chosen from 8 that r²SCAN relaxed, by their energies, gaps, built-in fields and odd coordinations. r²SCAN aged it by keeping whichever of 420 local disturbances lowered it without ordering the glass further, and relaxed its atoms and its period at a fixed area. It is one model of many possible local structures.", "method": "Plane-wave PAW DFT in our DFT code, with waves that fade out about a cutoff of 510 eV and end at 561, the one k-point (¼, ¼, ¼) and 0.01 eV of Gaussian smearing. The meta-GGA r²SCAN and the screened hybrid HSE06 each relaxed all the atoms, at a fixed lattice. The learned potential PET-MAD, which knows no charge, relaxed 40 starts of the bare defect and 44 with the passivant, and proposed their forms. Rough neutral single points, and then the relaxed states' orbitals, suggested which charges could be stable with the Fermi level between about -0.3 and 3.6 eV on HSE06's scale below. No charge past ±4 was tried, nor past ±2 in a cell that differs from the clean one only by an O atom or an added H. r²SCAN relaxed the likeliest forms, and any that were built by rule, with the charge +2 or 0 when bare and +1 or 0 with the passivant. In each charge that the bare defect or the passivated one held, it also relaxed any new form among the lowest two that another learned potential found from those forms and 32 or more distortions. For the bare and the passivated defect that search had two rounds, whose starts and forms are counted together, repeats included. The second had more and other distortions, and handed up to twice as many forms to r²SCAN. HSE06 relaxed the lowest of them, and further starts. Each charge's lowest state was then solved again with a free spin and a search for lower electronic states. A charge counts only if it stays at the defect, and its periodic images are removed by this study's own solution of Komsa and Pasquarello's model for layered dielectrics. The single points are only of the charges that HSE06 holds. So small a cell can't show a shallow level. A layer's band edges are calculated apart, in the same functional on a k-mesh, and lined up by the potential at its inner atoms. They are the bulk material's, and lack a thin layer's confinement, though a monolayer's are those of the lone sheet. A crystal's have r²SCAN's shift from spin–orbit coupling, which nothing else has, and a glass's lie in the tails of its bands. No energy has vibrations or temperature.", "known_errors": "Against 10 measured activation energies of H₂'s reaction with dangling bonds and of the H's loss, with zero-point terms, HSE06 was 0.35 eV off on average (16% of their size). That missed our marks, but beat predicting no change between like cases. The others' mean misses were: HISS 0.36 eV (17%), r²SCAN 0.39 eV (18%). At the Si and Ge of a channel, its barriers counted from H₂ in the gas were on average 0.33 eV too low (21%), and its energies to free an H atom 0.48 eV too high (18%). Some of the measured barriers count from H₂ dissolved in the oxide, which could move that first error by 0.1 eV (6%) either way. Those are all in Si, SiGe, SiC or SiO₂, and no other material's, passivant's or step's energy was checked. r²SCAN's anharmonic X–H stretches were on average 2.6% from 12 measured ones, some of them on free surfaces. That failed our check, as it did no better between like cases than predicting no change. Against 10 measured levels of dangling bonds at Si and SiC under SiO₂, HSE06 was 0.58 eV off on average (28% of the gap). That failed our check, as it did no better between like cases than predicting no change. On Si its +1/0 levels were on average 0.31 eV too low (28%), and its 0/−1 levels 0.13 eV too high (12%). On SiC those of a C adatom over a second-layer C, which may not be the measured centre, were 2.01 eV too high (62%). Against 46 measured levels of main-group defects in bulk crystals, placed in the middle of such stacks' channels, HSE06 gave a value for 43, and was 0.13 eV off on average (7% of the gap). That missed our marks, but beat predicting no change between like cases. Against 24 measured levels of transition metals placed likewise, HSE06 was 0.18 eV off on average (13% of the gap). That passed our check. Against 9 measured levels in insulators, which are less surely assigned, HSE06 gave a value for 7, and was 0.54 eV off on average (8% of the insulator's calculated gap), mostly too low. That missed our marks, but beat predicting no change between like cases. Against 36 measured valence offsets at insulators, HSE06 was 0.73 eV off on average (36% of their size), mostly too low. That missed our marks, but beat predicting no change between like cases. HSE06's isotropic hyperfine couplings were a median of 22% from 9 measured ones. That missed our marks, but beat predicting no change between like cases. A 4×4 k-mesh moved r²SCAN's formation energies of seven defects by up to 0.03 eV (about 1%) in a stack on Si that is 12 Å wide, and a Si vacancy's by 0.18 eV (about 5%) in one of 11 Å. The search for forms had one round unless the method says two, and it can miss a lower one, above all in a glass. After one round, a harder search put some charge over 0.1 eV lower in r²SCAN in 18 of 70 random defects, by 0.55 eV on average (19% of those formation energies) and up to 1.3. After two, a third round did so in 8 of 50 others, by 0.47 eV on average (23% of those formation energies) and up to 1.0. A state with fewer than two unpaired electrons had our DFT code's light search for lower electronic states, and its standard one lowered none of 180 such states. In 139 defects, VASP's r²SCAN levels on the same structures differed by 0.02 eV on average (0.8% of the first layer's HSE06 gap). In 73 cases drawn at random, a wider search from another seed found a passivated form over 0.1 eV lower in r²SCAN for 21, by up to 3.44 eV (74% of its binding energy). In 69 cases, VASP's r²SCAN binding energy on the same structures differed by 0.03 eV on average (0.5%).", "notes": ["The lone interstitial: In HSE06's charge −1 it brings the new bonds In13–O174, Hf133–F251, Hf136–F251 and Hf140–F251.", "Bare: No vacancy was annealed. An ionic glass can close up around an ionised one, so charge +2 may reach lower forms, which would raise its levels. In two bulk cells of amorphous IGZO, anneals gained 0.5 to 0.9 eV, though much of that may have been the glass's own ageing.", "Bare: None of the other charges that were tried gave HSE06 a deep level in that range. This cell can't show a shallow level.", "Bare: The defect may have further levels in its own layer's wider gap, since a charge whose orbital lies in the bands of amorphous In₂O₃ can't be kept on it here.", "With the passivant: Other charges were tried only in r²SCAN, which gave none that HSE06 took up. This cell can't show a shallow level."], "conventions": "Edges, levels and orbitals count from each functional's own valence edge of amorphous In₂O₃, where that layer comes nearest to the bare defect, though a lone interstitial inside that layer counts from the edge at its own place. A built-in field makes that edge vary with depth, which moves any energy that changes the charge. A binding energy is what it takes to remove the passivant, and a reaction energy is negative where passivation gives energy off. An energy at an edge or at mid-gap has the Fermi level there in amorphous In₂O₃, and each defect in its lowest held charge. Atoms keep their numbers in the clean stack, added ones follow those, and z runs across the layers. Each near atom is at its periodic image nearest the defect, so a bond may cross the cell's edge. An IAO charge is an atom's charge in our DFT code's intrinsic atomic orbitals.", "band_edges_eV": {"HSE06": {"amorphous In₂O₃": {"valence": 0.0, "conduction": 2.04}, "amorphous HfO₂": {"valence": -0.3, "conduction": 5.26}}, "HISS": {"amorphous In₂O₃": {"valence": 0.0, "conduction": 2.96}, "amorphous HfO₂": {"valence": -0.32, "conduction": 6.04}}, "TASK": {"amorphous In₂O₃": {"valence": 0.0, "conduction": 2.02}, "amorphous HfO₂": {"valence": -0.3, "conduction": 5.02}}, "r²SCAN": {"amorphous In₂O₃": {"valence": 0.0, "conduction": 1.12}, "amorphous HfO₂": {"valence": -0.3, "conduction": 4.15}}}, "binding_energy_eV": {"against a free F atom": {"at the valence edge": {"HSE06": 2.96, "HISS": 2.63, "r²SCAN": 4.05}, "at mid-gap": {"HSE06": 3.98, "HISS": 4.11, "r²SCAN": 4.61}, "at the conduction edge": {"HSE06": 5.0, "HISS": 5.59, "r²SCAN": 5.17}}, "against interstitial F, as found at one place 5.1 Å into the amorphous HfO₂": {"at the valence edge, where HSE06 gives that the charge −1": {"HSE06": 2.44, "r²SCAN": 2.44}, "at mid-gap, where HSE06 gives that the charge −1": {"HSE06": 2.44, "r²SCAN": 2.44}, "at the conduction edge, where HSE06 gives that the charge −1": {"HSE06": 2.44, "r²SCAN": 2.44}}}, "reaction_energy_at_mid-gap_eV": {"exchanging atoms with F₂ molecules": {"HSE06": -3.2, "HISS": -3.47, "r²SCAN": -3.75}}, "effect on the gap of amorphous In₂O₃": {"bare, it has the charge +2 across the gap, as a fixed charge or an ionised donor; with the passivant, it has the charge +1 across the gap, as a fixed charge or an ionised donor": ["HSE06", "HISS", "r²SCAN"]}, "lowest_held_charges_as_the_Fermi_level_rises_through_that_gap": {"bare": {"HSE06": ["+2"], "HISS": ["+2"], "TASK": ["+2"], "r²SCAN": ["+2"]}, "passivated": {"HSE06": ["+1"], "HISS": ["+1"], "r²SCAN": ["+1"]}}, "charge_transition_levels_eV": {"bare": "No deep level was found.", "passivated": "No deep level was found."}, "agreement_of_the_functionals": {"spread_of_the_binding_energy_at_mid-gap": "0.63 eV, or 16% of HSE06's binding energy", "all_give_the_reaction_with_the_elements_one_sign": true, "all_give_one_effect_on_the_gap": true}, "bare_at_mid-gap_in_HSE06": [{"charge": "+2", "net_spin_moment_mu_B": 0, "atoms": [{"atom": "Hf156", "bonds_angstrom": {"O235": 1.922, "O126": 2.054, "O203": 2.06, "O55": 2.062, "O243": 2.064}, "iao_charge": 1.52, "iao_charge_in_the_clean_stack": 1.53}, {"atom": "Hf139", "bonds_angstrom": {"O197": 2.011, "O107": 2.041, "O243": 2.085, "O224": 2.11, "O237": 2.112, "O250": 2.603}, "iao_charge": 1.62, "iao_charge_in_the_clean_stack": 1.65}, {"atom": "In21", "bonds_angstrom": {"O220": 2.068, "O104": 2.074, "O225": 2.087, "O130": 2.14, "O89": 2.177}, "iao_charge": 1.2, "iao_charge_in_the_clean_stack": 1.2}, {"atom": "Hf142", "bonds_angstrom": {"O89": 1.994, "O116": 2.03, "O245": 2.095, "O55": 2.145, "O250": 2.145, "O231": 2.214}, "iao_charge": 1.54, "iao_charge_in_the_clean_stack": 1.6}, {"atom": "In2", "bonds_angstrom": {"O54": 2.101, "O67": 2.116, "O223": 2.131, "O73": 2.256, "O216": 2.326, "O122": 2.351}, "iao_charge": 1.26, "iao_charge_in_the_clean_stack": 1.25}, {"atom": "O79", "bonds_angstrom": {"In8": 2.098, "In48": 2.108, "In4": 2.143}, "bond_angles_degrees": [100.9, 104.1, 128.0], "iao_charge": -0.82, "iao_charge_in_the_clean_stack": -0.79}, {"atom": "In8", "bonds_angstrom": {"O57": 2.088, "O79": 2.098, "O112": 2.227, "O64": 2.355, "O96": 2.373, "O115": 2.393}, "iao_charge": 1.24, "iao_charge_in_the_clean_stack": 1.21}, {"atom": "O239", "bonds_angstrom": {"In11": 2.055, "In44": 2.135, "In5": 2.144}, "bond_angles_degrees": [95.6, 117.2, 122.5], "iao_charge": -0.84, "iao_charge_in_the_clean_stack": -0.82}], "distances_across_the_defect_angstrom": {"Hf156–Hf142": 3.42, "Hf156–Hf139": 3.92, "In21–Hf142": 3.94, "Hf156–In21": 4.05, "Hf139–Hf142": 4.11, "Hf139–In21": 4.28}, "new_bonds_angstrom": {"In2–O216": 2.33, "In8–O64": 2.36, "In13–O174": 2.42, "In17–O57": 2.35, "In38–O126": 2.24, "In38–O225": 2.36, "Hf139–O250": 2.6}, "broken_bonds_angstrom": {"In2–O79": 3.05, "In8–O239": 2.99, "In17–O126": 2.84, "In46–O225": 3.38}, "largest_move_of_a_host_atom_angstrom": {"within 5 Å": 0.64, "beyond": 0.65}, "included_correction_for_periodic_images_eV": 0.14}], "passivated_in_HSE06": [{"charge": "+1", "net_spin_moment_mu_B": 0, "atoms": [{"atom": "F251", "bonds_angstrom": {"Hf139": 2.219, "Hf156": 2.265, "In21": 2.341}, "bond_angles_degrees": [108.1, 120.0, 131.0], "iao_charge": -0.5}], "new_bonds_angstrom": {"In21–F251": 2.34, "Hf139–F251": 2.22, "Hf156–F251": 2.26}, "largest_move_of_a_host_atom_angstrom": {"within 5 Å": 0.28, "beyond": 0.18}, "included_correction_for_periodic_images_eV": 0.04, "near_atoms_angstrom": {"F251": [0.0, 0.0, 0.0], "Hf139": [0.89, 1.88, 0.77], "Hf156": [-1.32, -0.87, 1.62], "In21": [-0.05, -0.91, -2.16], "O243": [-0.29, 0.81, 2.29], "O89": [0.75, -2.46, -0.74], "O250": [2.79, -0.31, 0.58], "O237": [-0.53, 2.83, -0.43], "O220": [-0.12, 1.14, -2.73], "Hf142": [1.82, -2.15, 0.94], "O203": [-2.95, 0.04, 0.8], "O130": [2.01, -0.39, -2.29], "O55": [-0.03, -2.42, 2.02], "O126": [-2.02, -2.46, 0.35], "O107": [2.16, 2.37, -0.78], "O225": [-1.97, -1.7, -2.28], "In3": [-1.68, 2.28, -2.07]}}], "charges_tried_and_not_held_with_the_passivant": {"r²SCAN": {"0": "an electron lay in the stack's own empty states, wholly or in part"}}, "run_times": ["r²SCAN relaxation in our DFT code, 25 runs (249 to 251 atoms): 114 to 1,240 s each on 16 vCPUs (AMD EPYC, Intel Xeon).", "search of the defect's forms with the learned potential PET-MAD, 6 runs (249 to 251 atoms): 166 to 718 s each on 16 vCPUs (AMD EPYC, Intel Xeon).", "r²SCAN single point with a search for lower states in our DFT code, 4 runs (249 to 251 atoms): 163 to 297 s each on 32 vCPUs (AMD EPYC, Intel Xeon).", "r²SCAN rough single points on the proposed forms in our DFT code, 14 runs (249 to 251 atoms): 85 to 318 s each on 16 vCPUs (AMD EPYC, Intel Xeon).", "relaxations with a learned potential, and not DFT, 6 runs (249 to 251 atoms): 7 to 13 s each on one shared H100.", "HSE06 relaxation in our DFT code, 5 runs (249 to 251 atoms): 19 to 41 s each on one H200.", "HSE06 single point with a search for lower states in our DFT code, 4 runs (249 to 251 atoms): 54 to 57 s each on one H200.", "HISS single point with a search for lower states in our DFT code, 3 runs (249 to 250 atoms): 71 to 103 s each on one H200.", "TASK single point with a search for lower states in our DFT code, 2 runs (249 to 250 atoms): 154 to 264 s each on 32 vCPUs (AMD EPYC, Intel Xeon)."]}